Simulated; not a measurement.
{"formula": "Cs2Rb4Be2O5", "space_group": "C2/m", "property": "relaxed structure and formation energy", "method": {"name": "r²SCAN", "program": "dft", "known_error": "On oxides and halides in our tests, it missed measured formation enthalpies by 0.07 eV per atom and volumes by 1% on average. Its competing phases and elements may have used any of our builds. Put on one zero, their energies agreed within 0.13 meV per atom in nine of ten, but about one magnetic run in fifty ended in another state."}, "notes": ["A learned potential took the relaxation's first steps, and DFT finished it. No distortion of lower symmetry was looked for, except any that an order of spins or orbitals brings, so the crystal may be unstable against one.", "The hull is built from a list of measured and predicted phases of these elements, in the same method. Most of those were relaxed by a learned potential and then loosely by DFT, which in a few left the potential's cell as it was.", "A label such as Rb1 counts that element's sites, in the structure's order.", "The formation energy is relative to bcc Cs, bcc Rb, hcp Be and O₂ molecules.", "Our list of phases has no other structure of this formula, so none was compared.", "The gap in r²SCAN is typically 20 to 30% too narrow, by our tests."], "structure": {"cell": {"a": 6.86, "b": 11.573, "c": 6.694, "beta": 97.2}, "sites": [["Cs", "4i", 0.3456, 0, 0.6982], ["Rb", "4g", 0, 0.2363, 0], ["Rb", "4h", 0, 0.2235, 0.5], ["Be", "4i", 0.1787, 0, 0.1782], ["O", "2a", 0, 0, 0], ["O", "8j", 0.2312, 0.3824, 0.7352]], "relaxed_in": "r²SCAN", "before_relaxation": {"source": "a guess, made by putting other elements into another crystal's structure, and relaxing or resizing it with learned potentials", "space_group": "C2/m", "cell": {"a": 6.832, "b": 11.563, "c": 6.706, "beta": 97.17}, "sites": [["Cs", "4i", 0.3461, 0, 0.6976], ["Rb", "4g", 0, 0.2353, 0], ["Rb", "4h", 0, 0.2224, 0.5], ["Be", "4i", 0.178, 0, 0.1796], ["O", "2a", 0, 0, 0], ["O", "8j", 0.2321, 0.3824, 0.734]]}}, "values": {"formation_energy_eV_per_atom": -1.76, "energy_above_hull_meV_per_atom": 4, "cohesive_energy_eV_per_atom": 3.77, "band_gap_eV": 2.97, "gap_is_direct": true, "least_direct_gap_eV": 2.97, "density_g_per_cm3": 4.44, "volume_Å3_per_atom": 20.28, "magnetic_order": "none", "dimensions_of_bonding": 3, "is_polar": false, "nearest_neighbours_Å": {"Be–O": 1.58, "Rb–O": 2.74, "Cs–O": 2.96}, "neighbours": {"Cs": "5 O (2 at 2.96, 2 at 3.19 and 1 at 3.30 Å) and 1 Be at 3.26 Å", "Rb1": "5 O (1 at 2.74, 2 at 2.76 and 2 at 3.04 Å)", "Rb2": "4 O (2 at 2.78 and 2 at 2.85 Å) [RbO₄, with angles of 97, 104, 110 and 129°]", "Be": "3 O (2 at 1.58 and 1 at 1.60 Å) [BeO₃ trigonal plane]", "O1": "2 Be at 1.60 Å (180° apart), 2 Rb at 2.74 Å and 2 Cs at 3.30 Å", "O2": "1 Be at 1.58 Å, 4 Rb at 2.76 to 3.04 Å and 2 Cs at 2.96 and 3.19 Å"}, "shortest_distances_of_other_pairs_Å": {"Rb–Be": 3.17, "Be–Be": 3.2, "Rb–Rb": 3.35, "Cs–Cs": 3.6, "Cs–Rb": 3.64}, "lowest_mixture_of_other_formulas": [{"formula": "Rb2BeO2", "space_group": "P2_1/c", "share_of_atoms": 0.769, "formation_energy_eV_per_atom": -1.959, "structure_is_by_analogy": true}, {"formula": "Cs2O", "space_group": "R-3m", "share_of_atoms": 0.231, "formation_energy_eV_per_atom": -1.115, "structure_is_from": "the Materials Project"}], "energy_above_that_mixture_meV_per_atom": 4}, "notes_on_the_results": {"notes": ["Through its 3 O, Be shares a corner with 1 Be (Be–O–Be 180°). That count leaves out Cs and Rb.", "The relaxed crystal is itself among the listed phases, one built by analogy with a form of Cs₂Rb₄Zn₂O₅.", "No moments survive from a start with parallel spins.", "The band gap is direct, at Γ."]}, "run_times": {"relaxation_and_ground_state": ["The learned potential PET-MAD, first guess at the structure, which DFT may not use (13 atoms): 14 s on 4 vCPUs (Intel Xeon).", "r²SCAN single point (13 atoms, 36 k-points, spin-polarised): 7 s on 4 vCPUs (AMD EPYC).", "r²SCAN single point (13 atoms, 180 k-points): 7 s on 16 vCPUs (Intel Xeon).", "r²SCAN relaxation (13 atoms, 36 k-points, 5 steps): 14 s on 4 vCPUs (AMD EPYC).", "r²SCAN single point with band energies (13 atoms, 36 k-points, bands at 95 k-points): 10 s on 16 vCPUs (Intel Xeon).", "r²SCAN single point with band energies (13 atoms, 36 k-points, bands at 5 k-points): 5 s on 4 vCPUs (AMD EPYC).", "Together these used 7.2 vCPU-minutes."]}}